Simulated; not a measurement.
{"formula": "Sn5Te6", "space_group": "R-3m", "property": "vacancy", "of": {"defect": "Sn vacancy", "site": ["Sn", "3a", 0, 0, 0], "charge": 0}, "method": {"name": "r²SCAN+rVV10 supercell, relaxed in a fixed cell", "program": "dft", "known_error": "In 25 pure metals the vacancy's energy was 0.3 eV from the measured one on average and up to 1.1 eV off; no alloy or metallic compound was checked, and of magnetic compounds only two oxides, whose O vacancies were 0.3 and 0.9 eV too high."}, "notes": ["It is in a supercell of 77 atoms that repeats every 11.5 Å.", "Its cell was run without spin, so no moment was looked for.", "In the compound the chemical potential of Sn is at most its element's, and wherever it is lower, the vacancy costs less by as much.", "An element's sites are numbered in the order in which the structure lists them.", "The values leave out spin–orbit coupling."], "structure": {"cell": {"a": 4.34, "c": 64.353}, "sites": [["Sn", "3a", 0, 0, 0], ["Sn", "6c", 0, 0, 0.2744], ["Sn", "6c", 0, 0, 0.4524], ["Te", "6c", 0, 0, 0.0855], ["Te", "6c", 0, 0, 0.1897], ["Te", "6c", 0, 0, 0.3617]], "relaxed_in": "r²SCAN+rVV10", "starting_structure": "a calculated one, made by putting other elements into a structure from the Materials Project or the Crystallography Open Database and relaxing it with the learned potential PET-OMat"}, "values": {"formation_energy_with_its_atom_put_in_its_element_eV": 0.82, "the_same_with_no_atom_moved_eV": 1.08, "element_as": "grey Sn (space group Fd-3m)", "change_of_net_moment_muB": null}, "ground_state": {"method": "r²SCAN+rVV10", "program": "dft", "energy_above_hull_meV_per_atom": 0, "magnetic_order": "none"}, "notes_on_the_results": {"notes": ["Of the sites that DFT relaxed, the cheapest is Sn1. The energy with no atom moved is rough, since it adds the gain by relaxing as found on the relaxation's coarser k-points.", "Relaxing moves the nearest atoms: 6 Te by 0.07 Å inwards.", "The final run's finer k-points raised the vacancy's energy by 0.13 eV, which is included. A learned potential (PET-OMat) gave DFT its first guesses, and found no other low minimum by pushing the atoms around this vacancy. Also relaxed: Sn2, 0.10 eV higher (its largest move is Sn's 0.22 Å); Sn3, 0.85 eV higher (its largest move is Sn's 0.11 Å). Part of that comparison is only on the relaxation's coarser k-points."]}, "run_times": {"this_property": ["The learned potential PET-OMat, relaxations of a supercell with a vacancy (76 atoms, 3 defect positions): 45 s on 16 vCPUs (Intel Xeon).", "r²SCAN+rVV10 relaxation in a fixed cell, 4 runs (12 k-points): from 2.6 min (77 atoms, 5 steps) to 5.3 min (76 atoms, 6 steps) on 16 vCPUs (Intel Xeon), summing to 15 min.", "r²SCAN+rVV10 single point, 2 runs (11 atoms): 24 s (84 k-points) and 1.9 min (525 k-points) on 4 vCPUs (AMD EPYC).", "r²SCAN+rVV10 single point, 4 runs (76 atoms): from 33 s (12 k-points) to 10 min (75 k-points) on 16 vCPUs, summing to 19 min.", "r²SCAN+rVV10 single point (76 atoms, 12 k-points): 5 s on one H100 GPU.", "Together these used 9.6 vCPU-hours and 5 s of an H100.", "Its runs, timed or not, include those on the perfect crystal, but not any shared ones behind its element's energy."]}}